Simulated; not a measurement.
{"material": "amorphous Ba₀.₆Si₀.₄O₁.₄ on GaAs", "family": "amorphous insulators on silicon, germanium and other cubic channels", "design": {"channel": "GaAs", "host": "Ba", "guest": "Si", "share": 0.4, "nitrogen": 0}, "what": "one cell of amorphous Ba₀.₆Si₀.₄O₁.₄", "formula": "Ba25O59Si17", "method": "Quenched from the melt with the learned potential PET-MAD, which also gave the vibrations, and relaxed with its cell in r²SCAN (our DFT code). The gap with vibrations is from one snapshot, so its difference from the gap at rest is noisy. A gap is at Γ. It passes over one filled level for every 20 anions, and up to as many empty ones that are spread over fewer than ten atoms. The optical permittivity is from r²SCAN in VASP.", "check_against_measurements": {"summary": "This method failed its check, against internal photoemission from one group on 12 channels and photoemission from seven groups on silicon. Between channels, a change in the insulator's conduction edge over the channel's valence edge was 0.68 eV off (root mean square), where 0.5 was allowed and predicting no change gives 0.70. A change of insulator was 0.69 eV off for electrons, against 0.64, and 0.87 for holes, against 0.92. Without silica, both were about twice as far off as predicting no change. Against internal photoemission, the conduction edges of insulators other than silica lay 0.5 eV too low on silicon, on average, and 0.5 eV too high on germanium. Barriers for holes were 0.7 eV too high on average, and Al₂O₃'s and HfO₂'s on silicon 0.9 to 2.3 eV too high. Nine of the alloy channels weren't compared, SiGe among them. The channel's gap, which the barrier for electrons subtracts, is unchecked, as are the density, the permittivity and the bonds.", "properties": {}}, "caveats": ["By our own rule, a cell is partly crystallised if its cations' strongest Bragg peak is over half a perfect crystal's. Glassy ones have 0.15 to 0.4 of it, and some lie between.", "The hybrid's gaps of these glasses can miss those of real films by about 2 eV either way. Silica's is 9.9 eV against a measured 8.9 (Afanas'ev and Stesmans, 2000)."], "quench_ps": 13.8, "partly_crystallised": false, "density_g_cm3": 4.471, "optical_permittivity_zz": 2.887, "gap_ev": {"r2scan": 4.165, "hse06": 5.102, "dielectric_dependent_pbe0": 6.664, "dielectric_dependent_pbe0_with_vibrations": 6.552}, "cations": {"Ba": {"anions_around": 6.28, "median_bond_angstrom": 2.75}, "Si": {"anions_around": 4.0, "median_bond_angstrom": 1.633}}, "largest_force_left_ev_angstrom": 0.064, "structure_from_learned_potential": {"lattice_angstrom": [[12.187, 0.0, 0.0], [0.0, 12.187, 0.0], [0.0, 0.0, 12.187]], "sites_fractional": [["O", 0.5251, 0.2298, 0.3909], ["Ba", 0.9565, 0.7888, 0.0352], ["Ba", 0.4374, 0.6108, 0.5857], ["Ba", 0.1212, 0.6232, 0.7922], ["O", 0.1356, 0.1974, 0.4629], ["O", 0.8502, 0.6467, 0.9008], ["Si", 0.6724, 0.7778, 0.5225], ["Ba", 0.9166, 0.0996, 0.801], ["Ba", 0.9746, 0.8376, 0.5416], ["Si", 0.2439, 0.8597, 0.0067], ["O", 0.2643, 0.4434, 0.6136], ["O", 0.3486, 0.2361, 0.5992], ["Ba", 0.1219, 0.2702, 0.6718], ["Si", 0.1142, 0.3301, 0.9718], ["O", 0.0192, 0.9166, 0.8604], ["O", 0.5653, 0.2537, 0.1766], ["O", 0.015, 0.7053, 0.3788], ["O", 0.8759, 0.9612, 0.1138], ["Ba", 0.1067, 0.5511, 0.4985], ["O", 0.4835, 0.4071, 0.6222], ["Ba", 0.5548, 0.4497, 0.0781], ["Ba", 0.4332, 0.6952, 0.9145], ["O", 0.4133, 0.5905, 0.1705], ["O", 0.7121, 0.6629, 0.0711], ["O", 0.1354, 0.0639, 0.7437], ["Si", 0.7198, 0.6415, 0.9336], ["O", 0.0957, 0.4547, 0.9263], ["Si", 0.8467, 0.3407, 0.6664], ["O", 0.1581, 0.854, 0.7029], ["Ba", 0.6326, 0.4591, 0.4273], ["O", 0.9147, 0.241, 0.5985], ["O", 0.821, 0.1681, 0.0787], ["Si", 0.8532, 0.1412, 0.5273], ["O", 0.7583, 0.3981, 0.5872], ["O", 0.2591, 0.5194, 0.3079], ["O", 0.2358, 0.9414, 0.8925], ["O", 0.5501, 0.8166, 0.5823], ["Ba", 0.046, 0.0862, 0.0883], ["O", 0.644, 0.7332, 0.8739], ["Si", 0.4668, 0.9119, 0.5347], ["O", 0.4359, 0.9009, 0.4066], ["Si", 0.3581, 0.3595, 0.9113], ["Ba", 0.3643, 0.0863, 0.7571], ["O", 0.0018, 0.4969, 0.3065], ["Si", 0.3892, 0.5298, 0.288], ["O", 0.6593, 0.0207, 0.1234], ["Ba", 0.6022, 0.222, 0.5936], ["O", 0.4548, 0.5946, 0.3824], ["O", 0.1346, 0.991, 0.3871], ["Ba", 0.6606, 0.0449, 0.3361], ["O", 0.0243, 0.1574, 0.2862], ["O", 0.1625, 0.9072, 0.1001], ["Si", 0.0635, 0.1025, 0.4013], ["O", 0.7834, 0.0728, 0.6157], ["O", 0.7852, 0.2817, 0.7708], ["O", 0.0732, 0.672, 0.179], ["O", 0.9443, 0.4204, 0.7078], ["O", 0.667, 0.567, 0.2548], ["O", 0.9991, 0.6589, 0.6376], ["Ba", 0.8709, 0.3029, 0.2405], ["O", 0.2482, 0.3063, 0.9722], ["O", 0.7814, 0.1924, 0.4284], ["O", 0.8672, 0.6521, 0.2197], ["O", 0.2328, 0.7369, 0.5311], ["O", 0.6751, 0.5186, 0.9099], ["Ba", 0.1996, 0.8102, 0.3063], ["Ba", 0.2102, 0.5525, 0.0868], ["Ba", 0.3312, 0.1038, 0.4366], ["Si", 0.7795, 0.0382, 0.0645], ["O", 0.7691, 0.0221, 0.9302], ["Ba", 0.4561, 0.0713, 0.0631], ["Si", 0.4756, 0.2681, 0.2728], ["O", 0.3726, 0.8645, 0.0423], ["Ba", 0.5533, 0.7475, 0.2642], ["O", 0.9557, 0.0676, 0.4788], ["Ba", 0.1778, 0.3245, 0.2847], ["O", 0.7989, 0.464, 0.1199], ["O", 0.769, 0.8068, 0.6085], ["Ba", 0.6543, 0.2168, 0.9273], ["Si", 0.2665, 0.8008, 0.6411], ["O", 0.3241, 0.7202, 0.73], ["Ba", 0.6646, 0.923, 0.7719], ["O", 0.3395, 0.3307, 0.7806], ["O", 0.3616, 0.202, 0.2482], ["O", 0.4447, 0.4033, 0.2807], ["O", 0.3522, 0.9029, 0.6121], ["O", 0.2094, 0.736, 0.9671], ["O", 0.0747, 0.3209, 0.0995], ["Si", 0.3627, 0.3596, 0.6473], ["O", 0.0471, 0.2417, 0.8988], ["O", 0.3698, 0.4892, 0.9354], ["O", 0.5317, 0.0665, 0.8604], ["Ba", 0.8793, 0.4227, 0.9258], ["Si", 0.7656, 0.5818, 0.1686], ["Ba", 0.8069, 0.6041, 0.6806], ["O", 0.6797, 0.8416, 0.4072], ["O", 0.5111, 0.0317, 0.5691], ["Si", 0.1331, 0.9454, 0.8021], ["O", 0.6561, 0.6454, 0.5183], ["O", 0.4603, 0.2901, 0.9566], ["Si", 0.9904, 0.6258, 0.2733]]}, "structure_after_r2scan": {"lattice_angstrom": [[12.23, -0.175, -0.068], [-0.175, 11.833, 0.286], [-0.068, 0.286, 12.468]], "sites_fractional": [["O", 0.5023, 0.2442, 0.4059], ["Ba", 0.9317, 0.7929, 0.0418], ["Ba", 0.4105, 0.6113, 0.5453], ["Ba", 0.0698, 0.6478, 0.8114], ["O", 0.1286, 0.2111, 0.4602], ["O", 0.8583, 0.6318, 0.8985], ["Si", 0.6601, 0.7736, 0.519], ["Ba", 0.9063, 0.0908, 0.83], ["Ba", 0.9579, 0.8513, 0.5367], ["Si", 0.2668, 0.881, 0.999], ["O", 0.2663, 0.4377, 0.6228], ["O", 0.3403, 0.2275, 0.6302], ["Ba", 0.1218, 0.2668, 0.6734], ["Si", 0.1329, 0.3252, 0.964], ["O", 0.0022, 0.8752, 0.848], ["O", 0.5548, 0.2458, 0.2019], ["O", 0.0163, 0.7163, 0.3835], ["O", 0.8878, 0.9935, 0.0858], ["Ba", 0.0807, 0.5548, 0.5245], ["O", 0.479, 0.4082, 0.5841], ["Ba", 0.5453, 0.4333, 0.0814], ["Ba", 0.4327, 0.6867, 0.905], ["O", 0.4307, 0.6016, 0.1519], ["O", 0.7382, 0.6447, 0.0711], ["O", 0.1014, 0.0558, 0.7416], ["Si", 0.7306, 0.6203, 0.9375], ["O", 0.0974, 0.4548, 0.9349], ["Si", 0.8548, 0.3418, 0.6653], ["O", 0.1761, 0.8516, 0.7284], ["Ba", 0.6329, 0.4447, 0.4323], ["O", 0.9153, 0.2449, 0.5948], ["O", 0.7804, 0.1869, 0.0626], ["Si", 0.8502, 0.139, 0.5354], ["O", 0.764, 0.4046, 0.5925], ["O", 0.2765, 0.5614, 0.304], ["O", 0.191, 0.9629, 0.9139], ["O", 0.5385, 0.8067, 0.575], ["Ba", 0.0852, 0.0896, 0.1172], ["O", 0.6521, 0.7117, 0.8787], ["Si", 0.4575, 0.9063, 0.5277], ["O", 0.4062, 0.8871, 0.4103], ["Si", 0.3638, 0.3495, 0.8993], ["Ba", 0.3575, 0.0772, 0.792], ["O", 0.0211, 0.5072, 0.3167], ["Si", 0.4022, 0.5462, 0.2712], ["O", 0.6696, 0.0012, 0.1469], ["Ba", 0.5967, 0.2123, 0.6066], ["O", 0.4889, 0.5959, 0.3554], ["O", 0.1213, 0.0088, 0.3711], ["Ba", 0.6319, 0.0513, 0.3514], ["O", 0.0094, 0.1847, 0.2856], ["O", 0.2471, 0.931, 0.1167], ["Si", 0.0529, 0.1198, 0.3959], ["O", 0.7985, 0.0579, 0.6293], ["O", 0.7963, 0.2758, 0.7686], ["O", 0.0683, 0.6925, 0.1809], ["O", 0.9551, 0.4224, 0.7054], ["O", 0.692, 0.5097, 0.2373], ["O", 0.9757, 0.6704, 0.6409], ["Ba", 0.8257, 0.2797, 0.2398], ["O", 0.2377, 0.2966, 0.8849], ["O", 0.7639, 0.188, 0.4465], ["O", 0.8662, 0.6505, 0.2352], ["O", 0.2179, 0.7453, 0.547], ["O", 0.6848, 0.4911, 0.9263], ["Ba", 0.2119, 0.8155, 0.3217], ["Ba", 0.2073, 0.5646, 0.0889], ["Ba", 0.3161, 0.1082, 0.4585], ["Si", 0.7658, 0.0464, 0.0626], ["O", 0.7322, 0.0197, 0.9374], ["Ba", 0.4441, 0.0737, 0.1023], ["Si", 0.4576, 0.2692, 0.2856], ["O", 0.3927, 0.9078, 0.9615], ["Ba", 0.612, 0.7341, 0.2431], ["O", 0.9477, 0.0761, 0.4721], ["Ba", 0.1718, 0.3534, 0.2937], ["O", 0.8636, 0.4599, 0.1214], ["O", 0.7538, 0.8065, 0.6049], ["Ba", 0.6374, 0.2276, 0.8986], ["Si", 0.27, 0.7996, 0.6526], ["O", 0.3371, 0.7097, 0.7253], ["Ba", 0.6595, 0.9192, 0.76], ["O", 0.4127, 0.3598, 0.7774], ["O", 0.3503, 0.1896, 0.2616], ["O", 0.4207, 0.4049, 0.2661], ["O", 0.3543, 0.9092, 0.6168], ["O", 0.2304, 0.7505, 0.9801], ["O", 0.1649, 0.3101, 0.0902], ["Si", 0.3724, 0.3603, 0.6484], ["O", 0.0374, 0.2329, 0.9338], ["O", 0.3697, 0.4695, 0.9544], ["O", 0.5524, 0.0974, 0.7758], ["Ba", 0.8875, 0.3973, 0.9293], ["Si", 0.7943, 0.5576, 0.1674], ["Ba", 0.783, 0.6015, 0.6852], ["O", 0.6709, 0.8422, 0.4045], ["O", 0.5199, 0.0262, 0.5327], ["Si", 0.1136, 0.9371, 0.807], ["O", 0.6499, 0.6379, 0.5146], ["O", 0.4344, 0.2531, 0.9649], ["Si", 0.9966, 0.6376, 0.2811]]}, "run_times": ["r²SCAN and HSE06 on the channel's crystal in our DFT code (8 atoms): 46 s on 16 vCPUs (Intel Xeon).", "melt, quench and vibrations of the glass with PET-MAD, 6 runs (101 atoms): 2,441 to 2,555 s each on 4 vCPUs (AMD EPYC).", "r²SCAN relaxation of the glass in our DFT code, 6 runs (101 atoms): 226 to 687 s each on 16 vCPUs (AMD EPYC, Intel Xeon).", "levels of the glass in our DFT code, once with HSE06 and twice with dielectric-dependent PBE0, 6 runs (101 atoms): 217 to 261 s each on 16 vCPUs (AMD EPYC).", "melt and quench of the insulator on the channel with PET-MAD, 10 runs (227 atoms): 557 to 1,457 s each on 16 vCPUs (AMD EPYC, Intel Xeon).", "r²SCAN relaxation of the stack in our DFT code, 10 runs (227 atoms): 306 to 691 s each on 16 vCPUs (Intel Xeon)."]}